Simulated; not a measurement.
{"formula": "Ba3NbP4", "space_group": "Pnma", "property": "relaxed structure and formation energy", "method": {"name": "r²SCAN+rVV10", "program": "dft"}, "notes": ["A learned potential took the relaxation's first steps, and DFT finished it. No distortion of lower symmetry was looked for, except any that an order of spins or orbitals brings, so the crystal may be unstable against one.", "The hull is built from a list of measured and predicted phases of these elements, in the same method. Most of those were relaxed by a learned potential and then loosely by DFT, which in a few left the potential's cell as it was.", "In our tests the cohesive energies of 22 transition metals missed by 0.4 eV per atom on average, and a compound carries its elements' errors in proportion.", "A label such as Ba1 counts that element's sites, in the structure's order.", "The formation energy is relative to bcc Ba, bcc Nb and black P (measured enthalpies usually start from red P or else from white P, which lies higher).", "Our list of phases has no other structure of this formula, so none was compared."], "caution": "Some of these results are doubtful; see the notes after them.", "structure": {"cell": {"a": 8.842, "b": 10.628, "c": 9.81}, "sites": [["Ba", "4c", 0.1549, 0.25, 0.0832], ["Ba", "8d", 0.0481, 0.5449, 0.3102], ["Nb", "4c", 0.2579, 0.25, 0.5252], ["P", "4c", 0.0189, 0.25, 0.415], ["P", "4c", 0.2038, 0.25, 0.7578], ["P", "8d", 0.1251, 0.5449, 0.9859]], "relaxed_in": "r²SCAN+rVV10", "before_relaxation": {"source": "a calculated one from the Alexandria database", "space_group": "Pnma", "cell": {"a": 8.943, "b": 10.68, "c": 9.939}, "sites": [["Ba", "4c", 0.1541, 0.25, 0.0787], ["Ba", "8d", 0.0486, 0.5455, 0.3088], ["Nb", "4c", 0.2576, 0.25, 0.5246], ["P", "4c", 0.0195, 0.25, 0.4152], ["P", "4c", 0.204, 0.25, 0.7562], ["P", "8d", 0.1246, 0.5448, 0.9871]]}}, "values": {"formation_energy_eV_per_atom": -1.156, "energy_above_hull_meV_per_atom": 59, "cohesive_energy_eV_per_atom": 4.61, "band_gap_eV": 0.0, "states_at_fermi_level_per_eV_per_atom": 0.12, "unenhanced_sommerfeld_coefficient_mJ_per_K2_per_mol_of_atoms": 0.29, "density_g_per_cm3": 4.53, "volume_Å3_per_atom": 28.81, "magnetic_order": "none", "dimensions_of_bonding": 3, "is_polar": false, "nearest_neighbours_Å": {"Nb–P": 2.33, "P–P": 2.43, "Ba–P": 3.14}, "neighbours": {"Ba1": "7 P at 3.22 to 3.47 Å", "Ba2": "7 P at 3.14 to 3.52 Å", "Nb": "4 P (1 at 2.33, 1 at 2.37 and 2 at 2.44 Å) [NbP₄ tetrahedron, angles 104 to 126°]", "P1": "1 Nb at 2.37 Å and 6 Ba at 3.22 to 3.52 Å", "P2": "1 Nb at 2.33 Å and 5 Ba (2 at 3.14, 2 at 3.19 and 1 at 3.22 Å)", "P3": "1 P at 2.43 Å, 1 Nb at 2.44 Å (P–P–Nb 136°) and 5 Ba at 3.25 to 3.50 Å"}, "shortest_distances_of_other_pairs_Å": {"Ba–Nb": 3.67, "Ba–Ba": 3.94}, "lowest_mixture_of_other_formulas": [{"formula": "Ba5P4", "space_group": "Cmce", "share_of_atoms": 0.422, "formation_energy_eV_per_atom": -1.291, "structure_is_from": "the Materials Project"}, {"formula": "Ba3P4", "space_group": "Fdd2", "share_of_atoms": 0.328, "formation_energy_eV_per_atom": -1.186, "structure_is_from": "the Materials Project"}, {"formula": "NbP", "space_group": "I4_1md", "share_of_atoms": 0.25, "formation_energy_eV_per_atom": -1.126, "structure_is_from": "the Materials Project"}], "energy_above_that_mixture_meV_per_atom": 59}, "notes_on_the_results": {"notes": ["The states at the Fermi level are averaged over about 0.1 eV. Its bands overlap so little that this average may be what gives it most of them, so they and the Sommerfeld coefficient are only rough.", "Through its 7 P, Ba1 shares faces with 6 Ba, edges with 2 Ba and 1 Nb, and corners with 8 Ba and 5 Nb. Through its 7 P, Ba2 shares faces with 4 Ba, edges with 4 Ba and 3 Nb, and corners with 10 Ba and 1 Nb. Through its 4 P, Nb shares edges with 7 Ba, and corners with 7 Ba.", "No lower state came from starting with parallel or opposed spins.", "It has no gap, as the valence and conduction bands overlap, by at least 0.03 eV.", "Its bands, in r²SCAN+rVV10, touch or overlap only slightly, and that functional can close a real gap."], "on_the_method": {"known_error": "On compounds with a large volume per atom in our tests, it missed measured formation enthalpies by 0.06 eV per atom and volumes by 1.7% on average. Its competing phases and elements may have used any of our builds. Put on one zero, their energies agreed within 0.13 meV per atom in nine of ten, but about one magnetic run in fifty ended in another state."}}, "run_times": {"relaxation_and_ground_state": ["The learned potential PET-MAD, first guess at the structure, which DFT may not use (32 atoms): 19 s on 4 vCPUs (Intel Xeon).", "r²SCAN+rVV10 single point, 11 runs: from 7 s (32 atoms, 36 k-points, light settings) to 40 s (64 atoms, 24 k-points, spin-polarised, light settings) on 16 vCPUs (AMD EPYC), summing to 4.3 min.", "r²SCAN+rVV10 relaxation, 2 runs (32 atoms): 27 s (24 k-points, 7 steps) and 35 s (54 k-points, 6 steps) on 16 vCPUs (AMD EPYC).", "r²SCAN+rVV10 single point with band energies, 2 runs (32 atoms, 54 k-points): 29 s (bands at 26 k-points) and 60 s (bands at 84 k-points) on 16 vCPUs (AMD EPYC).", "Together these used 1.8 vCPU-hours."]}}